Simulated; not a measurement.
{"formula": "CaFeAuP", "space_group": "P4/nmm", "property": "orbital make-up of the electronic states", "method": {"name": "r²SCAN, with Löwdin's projections of the states", "program": "our DFT code", "known_error": "In our tests on 61 crystals, our DFT code and VASP agreed within 0.05 eV on a centre and 1 point on a share nine times in ten, but another choice of orbitals often changes a share by 10 to 60% of itself, and typically moves a centre by 0.1 eV, or by 0.3 for an early metal's d and 0.7 for a metal's p."}, "notes": ["Our DFT code projects the states on free atoms' orbitals, made orthogonal by Löwdin's method, and our own script averages over energy, so counts and shares are approximate.", "A shell's centre is the mean energy of the middle 80% of its filled states, over all its element's atoms, and its marks are the means around their 10% and 90% points. Its count includes its share of the bonds, so a formally empty shell has one too.", "Energies are from the Fermi level, and states are counted down to −12 eV, or −17 for P 3p. A shell may have gaps between its marks, so its centre is a mean and needn't be a level. Weight in a distant band can pull a mark far out, and the centre too.", "Densities of states are of both spins, and are converged to about 5%, except beside narrow peaks and in dips. Those at the Fermi level are averaged over about 0.1 eV, so beside a steep edge they take in its tail.", "The rest of the states lies in shells that aren't named, such as most elements' outer s, or in no orbital, as between the atoms. Most metals' empty p shells aren't projected on, so their neighbours' counts and shares take in part of that weight.", "The empty d shell of Ca is projected on for the shares, and not for the counts.", "The d shell of Ca is wide enough to take in part of the neighbours' states, so its weight at the Fermi level can be too high.", "These states are calculated without spin–orbit coupling, which would split Au 5d.", "The remaining notes are on the crystal's structure and ground state.", "r²SCAN puts the magnetic metals Cr, Fe and Co too low in energy beside many of their compounds, so one that has been made can seem unstable, most of all where that element is among its competing phases.", "In square sheets of Fe in tetrahedra, r²SCAN gives moments that are too large, and often a gap. Real crystals with such sheets are mostly metals, with smaller moments or, as in FeSe and LiFeAs, no magnetic order.", "r²SCAN can give a metal moments that are too large, or that the real one lacks, and can choose the wrong order."], "caution": "The crystal's structure or ground state is in some doubt; see the notes after the results.", "values": {"filled_shells": {"Fe 3d": {"electrons_per_atom": 6.9, "centre_eV": -2.94, "lower_mark_eV": -5.1, "upper_mark_eV": -0.9}, "Au 5d": {"electrons_per_atom": 9.8, "centre_eV": -4.74, "lower_mark_eV": -6.3, "upper_mark_eV": -3.2}, "P 3p": {"electrons_per_atom": 4.3, "centre_eV": -4.15, "lower_mark_eV": -6.0, "upper_mark_eV": -1.7}}, "states_at_the_fermi_level_per_eV_per_atom": 0.38, "mean_states_per_eV_per_atom_in_ranges_from_the_fermi_level": {"−1.5 to 0 eV": 0.49, "−0.3 to 0 eV": 0.28, "0 to 0.3 eV": 0.47, "0 to 1.5 eV": 0.68}, "shares_at_the_fermi_level_percent": {"Fe 3d": 41, "Ca 3d": 19, "P 3p": 8, "Au 5d": 3, "the rest": 30}, "states_at_the_fermi_level_per_eV_per_atom_of_its_element": {"Ca 3d": 0.28, "Fe 3d": 0.62, "Au 5d": 0.049, "P 3p": 0.12}}, "structure": {"origin_choice": 2, "cell": {"a": 3.832, "c": 10.195}, "sites": [["Ca", "2c", 0.25, 0.25, 0.259], ["Fe", "2a", 0.75, 0.25, 0], ["Au", "2b", 0.75, 0.25, 0.5], ["P", "2c", 0.25, 0.25, 0.8737]], "relaxed_in": "r²SCAN", "starting_structure": "a calculated one from the Alexandria database"}, "ground_state": {"method": "r²SCAN", "program": "our DFT code", "energy_above_hull_meV_per_atom": 28, "magnetic_order": "antiferromagnetic"}, "notes_on_the_results": {"notes": ["Within 1.5 eV of the Fermi level the density of states, per eV and atom and averaged over about 0.1 eV, is highest (1.02) at −1.30 eV. It stays above half of that from −1.48 to −1.07 eV. Within 1.5 eV of the Fermi level it is lowest (0.26) at −0.15 eV.", "The remaining notes are on the crystal's structure and ground state.", "In its magnetic order, a distortion strains the crystal by up to 0.7%, which is averaged out in the structure that is given."]}, "run_times": {"this_property": ["Our DFT code, r²SCAN single point with density of states, 2 runs (16 atoms, 196 k-points, 1,008-point k-mesh for the density of states, spin-polarised): 64 to 67 s each on 16 vCPUs (AMD EPYC).", "Of these, the runs added for the analysis of the shells (methods run: r²SCAN) used 17 vCPU-minutes.", "Of these, the runs added for the analysis of the Fermi level (methods run: r²SCAN) used 18 vCPU-minutes.", "A calculation may also rest on runs that weren't added for it."]}}